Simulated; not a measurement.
{"material": "Pd on Ga₂AsSb(110)", "family": "semiconductors under one contact", "design": {"semiconductor": "Ga2AsSb", "face": "(110)", "contact": "Pd"}, "name": "Pd on Ga₂AsSb(110)", "semiconductor": "Ga2AsSb", "semiconductor_face": "(110)", "contact": "Pd", "contact_structure": "fcc", "contact_space_group": "Fm-3m", "spin": "none, so any magnetic order is left out", "terminating_element": null, "segregated_element": null, "method": "Periodic cells of alternating semiconductor and contact, each with two interfaces and its own orientation of the contact, which takes the strain. The learned potential PET-MAD chose each cell's endings and arrangement. Our DFT code then relaxed all but the semiconductor's middle in r²SCAN (PAW, 480 eV). A barrier joins r²SCAN's Fermi level to the bulk's HSE06 band edges through the electrostatic potential in that middle, with spin–orbit coupling in the valence edge. It and the interface energy are means of the cell's two interfaces. The interface energy is against the bulk semiconductor and the strained contact, whose strain energy is the learned potential's, at the chemical potentials given, which are in the middle of any range that is left free, and against the pure element for any added atoms. That with no reservoir has each cell at the potentials that favour it least, of those that the two crystals allow with the difference between the two mixed elements held as given. A relaxation has settled once its forces are under 0.12 eV/Å and the next step promises under 0.03 eV, or once they are under 0.35 eV/Å and two steps have gained under 0.03 eV.", "check_against_measurements": {"summary": "The calculated electron barriers were compared with 84 published values, for cleanly laid metals and a few silicides on 16 semiconductors, and their difference between two semiconductors under one contact was 0.42 eV off (root mean square), or 0.38 eV without two partly finished cases. Diamond, SiC, GaN and ZnO were then set aside, as their barriers had been 0.6 to 1.2 eV off in separate checks of changing the contact, and on the other eleven it was 0.30 eV off, against 0.58 eV for predicting none, with barriers that were 0.16 eV too low on average, and nearly 0.4 eV on ZnS, ZnTe and CdTe. The difference between two contacts on one III–V crystal was worse than predicting none, and so was that between two nitrides or other such compounds on Si or Ge. On Ge, counting a later comparison, six of the seven contacts that were calculated under 0.35 eV measure 0.49 to 0.60. The ordered alloys, InAs, GaSb, AlSb, AlP, BP, BAs, BeTe, CdSe, the polar faces of CdS, compound contacts on any of these but Si and Ge, hole barriers, interface energies and the effect of changing the face are unchecked.", "properties": {"electron barrier": {"bar": "missed, with an error in a change of 0.42 eV, against a bar of 0.40 and 1.50 for predicting no change, once two partly finished cases are counted", "least_change_taken_as_resolved": "0.45 eV"}}, "failed": {"a barrier's change between two contacts on one III–V crystal": "an error in a change of 0.22 eV, against a bar of 0.40 and 0.17 for predicting no change", "a barrier's change between two nitrides or other such compounds on Si or Ge": "an error in a change of 0.36 eV, against a bar of 0.40 and 0.26 for predicting no change"}}, "notes": ["arsenic's chemical potential is against its layers as r²SCAN relaxed them, which lie much further apart than in grey arsenic", "every interface is clean and at 0 K; the search lets the outer 3 to 4 Å of each crystal mix, which for a reactive metal can take up most or all of the contact, as that may be only 11 Å thick", "the search is short and can miss the lowest arrangement, and the barriers have no image lowering or band bending", "the k-mesh is shifted to leave out the zone's centre, so states at a band's very edge aren't sampled; a negative barrier means that the Fermi level lies in the band, and its size is rough", "VASP supplied the band edges' small steps from the k-mesh to the true extrema, and the spin–orbit shift", "the two mixed elements' chemical potentials differ as the energies of formation of GaAs and GaSb do, or as nearly as the contact allows", "Ga₂AsSb is an ordered crystal, which stands for the alloy with equal parts", "a parent compound's calculated gap is 0.2 to 0.4 eV too narrow, so this crystal's is probably narrower than the real alloy's"], "caution": "Some of these results are doubtful; see the notes after them.", "electron_barrier_eV": 0.24, "hole_barrier_eV": 0.17, "hse06_band_gap_eV": 0.41, "interface_energy_J_per_m2": -2.1, "interface_energy_with_no_reservoir_J_per_m2": -2.03, "values_are": "means over the cells", "cells_without_a_result": 0, "barrier_standard_error_eV": 0.07, "barrier_standard_error_is": "from the difference between a cell's two interfaces", "chemical_potentials_against_the_elements_eV": {"Ga": -0.2, "As": -0.63, "Sb": -0.2, "Pd": 0.0}, "cells": [{"contact_face": "(110)", "contact_strains_percent": [6.8, 6.8], "area_angstrom2": 49.3, "formula": "As10Ga25Pd40Sb11", "electron_barrier_eV": 0.3, "hole_barrier_eV": 0.11, "interface_energy_J_per_m2": -2.92, "rough_electron_barriers_at_the_semiconductors_upper_and_lower_faces_from_the_field_in_its_middle_eV": [0.56, 0.04], "depth_of_the_deepest_atom_whose_bonding_differs_from_the_bulks_angstrom": 4.5, "k_mesh": [4, 4, 1], "largest_force_eV_per_angstrom": 0.087, "relaxation_settled": true, "thickest_mixed_layer_angstrom": 7.7, "contact_atoms": 40, "contact_atoms_over_3.6_angstrom_from_the_semiconductors": 1, "structure_from_the_learned_potential": {"lattice_angstrom": [[4.176, 5.905, 0.0], [-4.176, 5.905, 0.0], [-3.432, -0.357, 33.77]], "species": ["Ga", "Pd", "Pd", "Pd", "Ga", "Ga", "Pd", "As", "Pd", "Pd", "Pd", "Pd", "As", "Ga", "Pd", "Pd", "Ga", "Ga", "Pd", "Ga", "Pd", "Pd", "Sb", "Sb", "As", "Ga", "As", "Ga", "Ga", "Sb", "Ga", "Sb", "As", "Ga", "As", "Ga", "Ga", "Sb", "Ga", "Sb", "As", "Ga", "As", "Ga", "Ga", "Sb", "Ga", "Sb", "As", "As", "Ga", "Ga", "Sb", "Ga", "Pd", "Pd", "Pd", "Pd", "Pd", "Sb", "Pd", "Pd", "Pd", "Pd", "Ga", "Ga", "Pd", "Pd", "Sb", "Ga", "Pd", "Pd", "Pd", "Pd", "Pd", "Pd", "Pd", "Pd", "Pd", "Pd", "Pd", "Pd", "Pd", "Pd", "Pd", "Pd"], "cartesian_positions_angstrom": [[5.605, 8.654, -15.153], [1.114, 7.279, -13.701], [0.906, 4.331, -13.317], [5.376, 5.767, -13.471], [2.931, 5.693, -13.276], [1.207, 9.418, -12.307], [2.397, 2.205, -12.774], [-0.696, 5.946, -12.658], [3.629, 7.837, -11.979], [0.052, 7.57, -10.768], [0.434, 4.712, -10.636], [3.235, 4.331, -11.138], [2.247, 6.59, -10.27], [1.526, 2.387, -10.462], [2.097, 9.362, -9.956], [4.592, 6.11, -9.505], [-0.042, 3.477, -8.341], [4.117, 3.392, -8.703], [2.15, 4.94, -8.368], [-1.357, 5.849, -9.362], [2.063, 8.022, -7.483], [2.045, 2.036, -7.67], [0.073, 6.365, -7.036], [4.09, 6.465, -6.958], [0.0, 10.334, -5.22], [2.088, 3.055, -5.22], [0.0, 4.429, -5.22], [-2.088, 3.055, -5.22], [0.0, 11.708, -3.132], [-2.088, 7.381, -3.132], [0.0, 5.803, -3.132], [2.088, 7.381, -3.132], [0.0, 10.334, -1.044], [2.088, 3.055, -1.044], [0.0, 4.429, -1.044], [-2.088, 3.055, -1.044], [0.0, 11.708, 1.044], [-2.088, 7.381, 1.044], [0.0, 5.803, 1.044], [2.088, 7.381, 1.044], [0.0, 10.334, 3.132], [2.088, 3.055, 3.132], [0.0, 4.429, 3.132], [-2.088, 3.055, 3.132], [0.0, 11.708, 5.22], [-2.088, 7.381, 5.22], [0.0, 5.803, 5.22], [2.088, 7.381, 5.22], [-0.01, 4.216, 7.042], [0.023, 10.388, 7.311], [2.002, 8.827, 7.509], [-1.998, 8.876, 7.447], [-0.05, 5.809, 9.136], [-0.032, 1.297, 9.408], [-0.14, 3.642, 10.66], [1.77, 7.731, 9.733], [-1.843, 7.778, 9.646], [-2.713, 5.047, 9.596], [2.682, 5.016, 9.446], [-0.039, 9.25, 10.966], [-0.067, 0.7, 11.836], [-0.066, 6.846, 12.163], [1.92, 2.695, 12.374], [-2.054, 2.62, 12.564], [-1.996, 5.165, 12.036], [1.799, 5.172, 11.781], [-0.006, 10.226, 13.398], [-0.037, 4.41, 13.496], [-0.074, 1.904, 14.353], [0.138, 7.873, 14.611], [-2.0, 9.279, 15.091], [2.071, 6.056, 14.048], [2.03, 9.688, 15.16], [-2.028, 6.418, 14.198], [-0.116, 5.69, 15.974], [0.107, 9.019, 16.935], [0.087, 11.532, 15.914], [-0.097, 3.044, 16.727], [-2.115, 7.489, 17.26], [-2.146, 10.543, 17.477], [2.062, 7.17, 16.456], [2.18, 10.729, 17.852], [0.442, 3.347, 19.295], [0.199, 6.668, 18.533], [-0.772, 9.119, 19.45], [-0.28, 12.292, 18.519]]}, "structure_relaxed_in_r2scan": {"lattice_angstrom": [[4.176, 5.905, 0.0], [-4.176, 5.905, 0.0], [-3.466, -0.337, 33.801]], "species": ["Ga", "Pd", "Pd", "Pd", "Ga", "Ga", "Pd", "As", "Pd", "Pd", "Pd", "Pd", "As", "Ga", "Pd", "Pd", "Ga", "Ga", "Pd", "Ga", "Pd", "Pd", "Sb", "Sb", "As", "Ga", "As", "Ga", "Ga", "Sb", "Ga", "Sb", "As", "Ga", "As", "Ga", "Ga", "Sb", "Ga", "Sb", "As", "Ga", "As", "Ga", "Ga", "Sb", "Ga", "Sb", "As", "As", "Ga", "Ga", "Sb", "Ga", "Pd", "Pd", "Pd", "Pd", "Pd", "Sb", "Pd", "Pd", "Pd", "Pd", "Ga", "Ga", "Pd", "Pd", "Sb", "Ga", "Pd", "Pd", "Pd", "Pd", "Pd", "Pd", "Pd", "Pd", "Pd", "Pd", "Pd", "Pd", "Pd", "Pd", "Pd", "Pd"], "cartesian_positions_angstrom": [[5.606, 8.671, -15.205], [1.116, 7.256, -13.724], [0.893, 4.363, -13.373], [5.413, 5.698, -13.538], [2.958, 5.7, -13.322], [1.264, 9.388, -12.3], [2.307, 2.185, -12.833], [-0.703, 5.98, -12.67], [3.628, 7.864, -11.992], [0.02, 7.58, -10.768], [0.427, 4.675, -10.694], [3.244, 4.293, -11.234], [2.24, 6.54, -10.363], [1.538, 2.345, -10.485], [2.102, 9.309, -9.933], [4.566, 6.108, -9.553], [-0.032, 3.436, -8.375], [4.087, 3.416, -8.774], [2.137, 4.918, -8.402], [-1.38, 5.797, -9.398], [2.048, 8.005, -7.48], [2.058, 2.006, -7.666], [0.072, 6.321, -7.042], [4.07, 6.435, -6.989], [0.0, 10.334, -5.22], [2.088, 3.055, -5.22], [0.0, 4.429, -5.22], [-2.088, 3.055, -5.22], [0.0, 11.708, -3.132], [-2.088, 7.381, -3.132], [0.0, 5.803, -3.132], [2.088, 7.381, -3.132], [0.0, 10.334, -1.044], [2.088, 3.055, -1.044], [0.0, 4.429, -1.044], [-2.088, 3.055, -1.044], [0.0, 11.708, 1.044], [-2.088, 7.381, 1.044], [0.0, 5.803, 1.044], [2.088, 7.381, 1.044], [0.0, 10.334, 3.132], [2.088, 3.055, 3.132], [0.0, 4.429, 3.132], [-2.088, 3.055, 3.132], [0.0, 11.708, 5.22], [-2.088, 7.381, 5.22], [0.0, 5.803, 5.22], [2.088, 7.381, 5.22], [-0.005, 4.204, 7.022], [0.022, 10.38, 7.305], [2.01, 8.833, 7.511], [-2.005, 8.859, 7.46], [-0.039, 5.836, 9.067], [-0.015, 1.316, 9.448], [-0.202, 3.736, 10.652], [1.783, 7.718, 9.727], [-1.819, 7.736, 9.644], [-2.72, 5.024, 9.599], [2.689, 4.994, 9.463], [-0.038, 9.218, 10.946], [-0.052, 0.655, 11.862], [-0.079, 6.921, 12.3], [1.854, 2.726, 12.299], [-2.005, 2.617, 12.541], [-1.979, 5.2, 12.033], [1.74, 5.239, 11.745], [0.004, 10.159, 13.379], [-0.036, 4.429, 13.496], [-0.091, 1.92, 14.384], [0.142, 7.853, 14.688], [-1.991, 9.251, 15.074], [2.102, 6.039, 14.033], [2.023, 9.689, 15.167], [-2.062, 6.431, 14.225], [-0.099, 5.645, 15.956], [0.117, 9.036, 16.96], [0.064, 11.509, 15.902], [-0.097, 3.028, 16.741], [-2.102, 7.512, 17.299], [-2.14, 10.513, 17.485], [2.049, 7.151, 16.445], [2.187, 10.76, 17.838], [0.411, 3.334, 19.309], [0.216, 6.648, 18.511], [-0.784, 9.068, 19.46], [-0.302, 12.334, 18.489]]}}, {"contact_face": "(111)", "contact_strains_percent": [4.1, -2.4], "area_angstrom2": 74.0, "formula": "As18Ga36Pd62Sb19", "electron_barrier_eV": 0.25, "hole_barrier_eV": 0.16, "interface_energy_J_per_m2": -2.07, "depth_of_the_deepest_atom_whose_bonding_differs_from_the_bulks_angstrom": 6.3, "k_mesh": [4, 4, 1], "largest_force_eV_per_angstrom": 0.056, "relaxation_settled": true, "thickest_mixed_layer_angstrom": 7.9, "contact_atoms": 62, "contact_atoms_over_3.6_angstrom_from_the_semiconductors": 0, "structure_from_the_learned_potential": {"lattice_angstrom": [[4.176, 5.905, 0.0], [-8.351, 5.905, 0.0], [-1.714, -3.282, 35.483]], "species": ["Ga", "Ga", "Sb", "Sb", "Pd", "Pd", "Pd", "Pd", "Pd", "Pd", "Pd", "Pd", "Pd", "Pd", "Ga", "Sb", "Pd", "As", "As", "Pd", "Pd", "Ga", "Pd", "As", "Pd", "Pd", "Pd", "Ga", "Ga", "Pd", "Ga", "Ga", "Pd", "Sb", "Ga", "Sb", "Sb", "As", "Ga", "As", "Ga", "As", "Ga", "Ga", "Sb", "Ga", "Sb", "Ga", "Sb", "As", "Ga", "As", "Ga", "As", "Ga", "Ga", "Sb", "Ga", "Sb", "Ga", "Sb", "As", "Ga", "As", "Ga", "As", "Ga", "Ga", "Sb", "Ga", "Sb", "Ga", "Sb", "As", "Pd", "As", "As", "Pd", "Ga", "Pd", "Ga", "Ga", "Ga", "Sb", "Pd", "Pd", "Ga", "Pd", "Pd", "Pd", "Sb", "Sb", "Pd", "Pd", "Ga", "Sb", "Pd", "Pd", "As", "Pd", "Pd", "Pd", "Pd", "Pd", "Pd", "Pd", "Pd", "Pd", "Ga", "Ga", "Ga", "As", "As", "Pd", "Pd", "Pd", "Pd", "Pd", "Pd", "Pd", "Pd", "Pd", "Pd", "Pd", "Pd", "Pd", "Pd", "Pd", "Pd", "Pd", "Pd", "Pd", "Pd", "Pd", "Pd"], "cartesian_positions_angstrom": [[-5.511, 9.106, -14.349], [2.626, 6.364, -14.42], [-2.265, 5.68, -14.48], [-0.802, 9.571, -14.311], [-5.05, 6.389, -14.323], [-2.166, 3.061, -13.844], [-3.542, 10.764, -13.935], [-7.638, 7.564, -13.897], [0.474, 4.378, -13.977], [0.015, 7.052, -13.9], [-2.94, 8.075, -13.61], [-1.511, 5.475, -11.916], [-5.856, 11.052, -12.272], [-5.36, 8.018, -12.051], [-5.872, 5.531, -12.211], [-0.424, 3.005, -11.868], [-7.77, 6.66, -11.065], [0.562, 6.841, -11.532], [-3.136, 7.289, -11.197], [-3.216, 9.741, -11.236], [-4.185, 3.448, -11.451], [-6.318, 8.502, -9.848], [0.736, 4.808, -10.118], [-5.057, 10.988, -9.879], [-4.985, 6.038, -9.91], [-2.226, 5.684, -9.192], [-0.253, 2.558, -8.76], [-2.495, 3.312, -9.556], [-1.519, 9.566, -9.387], [0.012, 7.41, -9.093], [-0.193, 4.974, -7.779], [-4.105, 5.494, -7.506], [-4.054, 9.118, -8.626], [-6.213, 7.348, -7.39], [4.141, 5.62, -7.403], [-2.128, 7.68, -7.448], [1.993, 7.286, -7.296], [-4.176, 4.429, -5.22], [-2.088, 8.96, -5.22], [-4.176, 10.334, -5.22], [2.088, 3.055, -5.22], [0.0, 4.429, -5.22], [-2.088, 3.055, -5.22], [-4.176, 5.803, -3.132], [-2.088, 7.381, -3.132], [-4.176, 11.708, -3.132], [-6.264, 7.381, -3.132], [0.0, 5.803, -3.132], [2.088, 7.381, -3.132], [-4.176, 4.429, -1.044], [-2.088, 8.96, -1.044], [-4.176, 10.334, -1.044], [2.088, 3.055, -1.044], [0.0, 4.429, -1.044], [-2.088, 3.055, -1.044], [-4.176, 5.803, 1.044], [-2.088, 7.381, 1.044], [-4.176, 11.708, 1.044], [-6.264, 7.381, 1.044], [0.0, 5.803, 1.044], [2.088, 7.381, 1.044], [-4.176, 4.429, 3.132], [-2.088, 8.96, 3.132], [-4.176, 10.334, 3.132], [2.088, 3.055, 3.132], [0.0, 4.429, 3.132], [-2.088, 3.055, 3.132], [-4.176, 5.803, 5.22], [-2.088, 7.381, 5.22], [-4.176, 11.708, 5.22], [-6.264, 7.381, 5.22], [0.0, 5.803, 5.22], [2.088, 7.381, 5.22], [-4.11, 4.341, 7.264], [-4.386, 8.311, 7.031], [-0.235, 4.578, 7.372], [-3.965, 10.728, 7.437], [-6.951, 7.077, 7.742], [-1.866, 8.706, 7.545], [2.573, 6.284, 8.387], [1.956, 3.64, 7.989], [-2.103, 2.843, 7.794], [-4.545, 6.455, 8.667], [-0.813, 6.631, 9.24], [-3.499, 11.366, 9.93], [-3.038, 8.304, 9.732], [-0.211, 1.854, 10.043], [-6.005, 7.987, 10.072], [-2.907, 4.743, 9.685], [-2.704, 1.94, 10.376], [-5.42, 4.379, 10.561], [-5.931, 10.581, 10.658], [0.691, 5.575, 12.346], [0.736, 2.816, 12.152], [-1.442, 3.967, 11.811], [-4.384, 7.756, 12.104], [-1.965, 6.45, 11.737], [3.345, 6.463, 12.4], [0.008, 7.915, 12.425], [-2.256, 9.151, 12.669], [-6.38, 6.089, 12.52], [-3.833, 4.5, 12.786], [-2.411, 2.206, 14.175], [-5.872, 8.623, 14.296], [-0.208, 3.919, 14.435], [-3.89, 10.645, 14.392], [-0.638, 6.687, 14.498], [-3.354, 7.198, 14.438], [-8.243, 7.324, 14.641], [1.934, 5.413, 14.688], [-1.359, 9.1, 14.926], [-2.495, 4.834, 14.88], [-5.671, 6.181, 14.988], [-1.259, 5.082, 16.874], [-1.805, 7.692, 16.846], [-4.393, 8.849, 16.675], [1.361, 4.027, 16.784], [-3.614, 3.409, 16.565], [-6.395, 4.58, 16.745], [-4.816, 11.576, 16.789], [0.968, 6.683, 16.762], [-4.037, 6.08, 16.838], [-6.722, 7.3, 16.827], [-0.946, 2.432, 16.706], [-0.671, 6.568, 19.133], [-1.059, 9.276, 18.902], [-3.748, 10.337, 19.044], [2.006, 5.487, 19.203], [-2.978, 4.854, 19.082], [-5.628, 5.997, 19.173], [-8.21, 7.129, 19.155], [-2.432, 2.231, 18.979], [-3.429, 7.614, 19.031], [-5.934, 8.731, 19.094], [-0.26, 3.909, 19.107]]}, "structure_relaxed_in_r2scan": {"lattice_angstrom": [[4.176, 5.905, 0.0], [-8.351, 5.905, 0.0], [-1.746, -3.15, 35.43]], "species": ["Ga", "Ga", "Sb", "Sb", "Pd", "Pd", "Pd", "Pd", "Pd", "Pd", "Pd", "Pd", "Pd", "Pd", "Ga", "Sb", "Pd", "As", "As", "Pd", "Pd", "Ga", "Pd", "As", "Pd", "Pd", "Pd", "Ga", "Ga", "Pd", "Ga", "Ga", "Pd", "Sb", "Ga", "Sb", "Sb", "As", "Ga", "As", "Ga", "As", "Ga", "Ga", "Sb", "Ga", "Sb", "Ga", "Sb", "As", "Ga", "As", "Ga", "As", "Ga", "Ga", "Sb", "Ga", "Sb", "Ga", "Sb", "As", "Ga", "As", "Ga", "As", "Ga", "Ga", "Sb", "Ga", "Sb", "Ga", "Sb", "As", "Pd", "As", "As", "Pd", "Ga", "Pd", "Ga", "Ga", "Ga", "Sb", "Pd", "Pd", "Ga", "Pd", "Pd", "Pd", "Sb", "Sb", "Pd", "Pd", "Ga", "Sb", "Pd", "Pd", "As", "Pd", "Pd", "Pd", "Pd", "Pd", "Pd", "Pd", "Pd", "Pd", "Ga", "Ga", "Ga", "As", "As", "Pd", "Pd", "Pd", "Pd", "Pd", "Pd", "Pd", "Pd", "Pd", "Pd", "Pd", "Pd", "Pd", "Pd", "Pd", "Pd", "Pd", "Pd", "Pd", "Pd", "Pd", "Pd"], "cartesian_positions_angstrom": [[-5.412, 8.924, -14.325], [2.66, 6.079, -14.456], [-2.104, 5.465, -14.279], [-0.745, 9.506, -14.186], [-5.059, 6.214, -13.97], [-1.917, 2.777, -14.007], [-3.422, 10.614, -13.99], [-7.657, 7.462, -14.003], [0.677, 4.285, -13.927], [0.094, 6.959, -13.895], [-2.932, 7.955, -13.692], [-1.229, 5.447, -11.568], [-5.572, 10.887, -12.25], [-5.382, 8.123, -11.876], [-6.795, 6.074, -12.069], [-0.328, 2.892, -11.93], [-8.593, 6.617, -10.355], [1.005, 6.639, -11.597], [-3.019, 7.352, -11.303], [-3.212, 9.877, -10.953], [-4.901, 2.617, -11.61], [-6.753, 8.26, -9.644], [1.34, 4.898, -9.859], [-4.754, 10.311, -9.122], [-4.516, 5.437, -11.092], [-2.337, 5.642, -8.988], [-0.79, 3.287, -9.263], [-2.968, 3.556, -10.329], [-1.311, 9.778, -9.309], [0.086, 7.308, -9.109], [-0.13, 5.156, -7.705], [-4.295, 5.387, -7.516], [-4.281, 7.8, -9.165], [-6.17, 7.238, -7.195], [4.087, 5.869, -7.186], [-2.062, 7.861, -7.609], [2.17, 7.642, -7.533], [-4.176, 4.429, -5.22], [-2.088, 8.96, -5.22], [-4.176, 10.334, -5.22], [2.088, 3.055, -5.22], [0.0, 4.429, -5.22], [-2.088, 3.055, -5.22], [-4.176, 5.803, -3.132], [-2.088, 7.381, -3.132], [-4.176, 11.708, -3.132], [-6.264, 7.381, -3.132], [0.0, 5.803, -3.132], [2.088, 7.381, -3.132], [-4.176, 4.429, -1.044], [-2.088, 8.96, -1.044], [-4.176, 10.334, -1.044], [2.088, 3.055, -1.044], [0.0, 4.429, -1.044], [-2.088, 3.055, -1.044], [-4.176, 5.803, 1.044], [-2.088, 7.381, 1.044], [-4.176, 11.708, 1.044], [-6.264, 7.381, 1.044], [0.0, 5.803, 1.044], [2.088, 7.381, 1.044], [-4.176, 4.429, 3.132], [-2.088, 8.96, 3.132], [-4.176, 10.334, 3.132], [2.088, 3.055, 3.132], [0.0, 4.429, 3.132], [-2.088, 3.055, 3.132], [-4.176, 5.803, 5.22], [-2.088, 7.381, 5.22], [-4.176, 11.708, 5.22], [-6.264, 7.381, 5.22], [0.0, 5.803, 5.22], [2.088, 7.381, 5.22], [-4.119, 4.324, 7.252], [-4.442, 8.308, 7.063], [-0.266, 4.569, 7.358], [-3.839, 10.709, 7.394], [-6.911, 7.111, 7.79], [-1.934, 8.765, 7.556], [2.726, 6.267, 8.303], [1.937, 3.675, 8.03], [-2.098, 2.828, 7.73], [-4.559, 6.462, 8.737], [-0.85, 6.544, 9.34], [-3.437, 11.348, 9.928], [-2.966, 8.227, 9.781], [-0.206, 1.816, 10.052], [-6.035, 7.998, 10.181], [-2.928, 4.686, 9.66], [-2.704, 1.898, 10.194], [-5.378, 4.379, 10.655], [-5.888, 10.59, 10.629], [0.563, 5.442, 12.191], [0.566, 2.66, 12.25], [-1.587, 3.802, 11.809], [-4.37, 7.743, 12.147], [-2.086, 6.265, 11.784], [3.266, 6.234, 12.614], [0.164, 7.887, 12.347], [-2.129, 8.971, 12.647], [-6.417, 6.08, 12.511], [-4.014, 4.607, 13.085], [-2.342, 2.351, 14.123], [-5.84, 8.63, 14.274], [-0.092, 3.954, 14.513], [-3.699, 10.484, 14.431], [-0.55, 6.706, 14.453], [-3.32, 7.216, 14.504], [-8.222, 7.299, 14.684], [1.979, 5.436, 14.688], [-1.36, 9.079, 14.962], [-2.37, 4.867, 14.889], [-5.618, 6.132, 14.979], [-1.226, 5.128, 16.913], [-1.71, 7.74, 16.928], [-4.328, 8.855, 16.691], [1.414, 4.037, 16.772], [-3.568, 3.468, 16.596], [-6.287, 4.577, 16.823], [-4.743, 11.579, 16.723], [1.017, 6.717, 16.737], [-3.982, 6.137, 16.911], [-6.656, 7.302, 16.792], [-0.919, 2.452, 16.719], [-0.633, 6.592, 19.185], [-1.019, 9.292, 19.12], [-3.674, 10.333, 19.068], [2.066, 5.52, 19.08], [-2.928, 4.904, 19.148], [-5.578, 6.03, 19.152], [-8.177, 7.132, 19.077], [-2.441, 2.265, 19.006], [-3.356, 7.665, 19.116], [-5.889, 8.752, 19.041], [-0.216, 3.918, 19.071]]}}, {"contact_face": "(110)", "contact_strains_percent": [0.7, 0.7], "area_angstrom2": 98.6, "formula": "As24Ga55Pd88Sb28", "electron_barrier_eV": 0.21, "hole_barrier_eV": 0.2, "interface_energy_J_per_m2": -1.84, "depth_of_the_deepest_atom_whose_bonding_differs_from_the_bulks_angstrom": 4.2, "k_mesh": [4, 2, 1], "largest_force_eV_per_angstrom": 0.074, "relaxation_settled": true, "thickest_mixed_layer_angstrom": 7.8, "contact_atoms": 88, "contact_atoms_over_3.6_angstrom_from_the_semiconductors": 15, "structure_from_the_learned_potential": {"lattice_angstrom": [[8.351, 0.0, 0.0], [0.0, 11.811, 0.0], [-3.293, 0.952, 39.115]], "species": ["Ga", "Pd", "Pd", "Pd", "Pd", "Pd", "Pd", "Pd", "Pd", "Ga", "Ga", "Sb", "Sb", "Pd", "Pd", "Pd", "Pd", "Ga", "Sb", "Ga", "Pd", "Sb", "Pd", "Pd", "Pd", "Pd", "Pd", "Ga", "As", "Ga", "Pd", "Pd", "Ga", "Pd", "As", "Pd", "Ga", "Pd", "Ga", "As", "As", "Pd", "Ga", "Ga", "Ga", "Sb", "Pd", "Ga", "Pd", "Sb", "Sb", "Sb", "As", "Ga", "As", "Ga", "As", "Ga", "As", "Ga", "Ga", "Sb", "Ga", "Sb", "Ga", "Sb", "Ga", "Sb", "As", "Ga", "As", "Ga", "As", "Ga", "As", "Ga", "Ga", "Sb", "Ga", "Sb", "Ga", "Sb", "Ga", "Sb", "As", "Ga", "As", "Ga", "As", "Ga", "As", "Ga", "Ga", "Sb", "Ga", "Sb", "Ga", "Sb", "Ga", "Sb", "As", "As", "As", "Ga", "Ga", "As", "Ga", "Ga", "Ga", "Ga", "Sb", "Ga", "Pd", "Sb", "Sb", "Sb", "Ga", "Pd", "As", "As", "Pd", "Pd", "Ga", "Pd", "Ga", "Pd", "Pd", "Ga", "As", "Pd", "Ga", "Ga", "Pd", "Pd", "Pd", "Pd", "Ga", "Pd", "Pd", "Ga", "Sb", "Pd", "Sb", "Ga", "Pd", "As", "Pd", "Pd", "Pd", "Ga", "Pd", "Pd", "Pd", "Pd", "Pd", "Pd", "Pd", "Sb", "Sb", "Pd", "Pd", "Pd", "Pd", "Pd", "Pd", "Pd", "Pd", "Pd", "Pd", "Pd", "Pd", "Pd", "Pd", "Pd", "Pd", "Pd", "Pd", "Pd", "Pd", "Pd", "Pd", "Pd", "Pd", "Pd", "Pd", "Pd", "Pd", "Pd", "Pd", "Pd", "Pd", "Pd", "Pd", "Pd", "Pd"], "cartesian_positions_angstrom": [[6.188, 10.463, -15.595], [6.18, 2.662, -15.205], [6.197, 6.638, -15.031], [0.673, 2.563, -15.191], [0.607, 6.67, -14.989], [3.44, 6.503, -14.929], [3.398, 2.861, -14.947], [0.654, 10.621, -14.866], [3.711, 10.478, -14.938], [2.385, 12.505, -14.328], [1.601, 4.506, -13.978], [2.28, 8.611, -13.853], [5.097, 4.607, -13.8], [7.139, 8.92, -13.736], [7.572, 3.926, -13.107], [5.141, 7.751, -12.259], [4.799, 12.712, -13.447], [7.554, 6.508, -12.913], [7.53, 0.969, -13.761], [5.114, 10.212, -12.756], [1.471, 2.063, -12.441], [8.445, 10.267, -11.918], [1.88, 6.485, -12.446], [2.685, 11.07, -12.227], [3.244, 4.082, -12.029], [2.806, 8.505, -10.828], [5.598, 2.923, -11.233], [6.431, 8.162, -10.121], [3.847, 6.136, -10.797], [3.674, 1.351, -11.222], [6.424, 5.698, -10.799], [9.005, 4.589, -10.916], [0.501, 7.054, -10.358], [6.514, 12.05, -11.364], [2.758, 10.683, -9.693], [0.522, 9.42, -9.352], [7.954, 2.272, -10.83], [2.147, 5.728, -8.827], [2.4, 3.325, -9.671], [6.596, 10.676, -9.346], [5.946, 3.966, -8.976], [4.316, 1.94, -8.797], [0.15, 11.248, -7.54], [4.249, 5.434, -7.5], [0.045, 5.658, -7.461], [2.329, 8.133, -7.782], [8.34, 3.275, -8.523], [4.307, 11.532, -7.507], [4.613, 9.282, -8.692], [6.156, 7.345, -7.38], [1.932, 1.584, -7.473], [6.602, 1.591, -7.364], [0.0, 10.334, -5.22], [6.264, 8.96, -5.22], [0.0, 4.429, -5.22], [6.264, 3.055, -5.22], [4.176, 10.334, -5.22], [2.088, 8.96, -5.22], [4.176, 4.429, -5.22], [2.088, 3.055, -5.22], [0.0, 11.708, -3.132], [6.264, 7.381, -3.132], [0.0, 5.803, -3.132], [6.264, 1.476, -3.132], [4.176, 11.708, -3.132], [2.088, 7.381, -3.132], [4.176, 5.803, -3.132], [2.088, 1.476, -3.132], [0.0, 10.334, -1.044], [6.264, 8.96, -1.044], [0.0, 4.429, -1.044], [6.264, 3.055, -1.044], [4.176, 10.334, -1.044], [2.088, 8.96, -1.044], [4.176, 4.429, -1.044], [2.088, 3.055, -1.044], [0.0, 11.708, 1.044], [6.264, 7.381, 1.044], [0.0, 5.803, 1.044], [6.264, 1.476, 1.044], [4.176, 11.708, 1.044], [2.088, 7.381, 1.044], [4.176, 5.803, 1.044], [2.088, 1.476, 1.044], [0.0, 10.334, 3.132], [6.264, 8.96, 3.132], [0.0, 4.429, 3.132], [6.264, 3.055, 3.132], [4.176, 10.334, 3.132], [2.088, 8.96, 3.132], [4.176, 4.429, 3.132], [2.088, 3.055, 3.132], [0.0, 11.708, 5.22], [6.264, 7.381, 5.22], [0.0, 5.803, 5.22], [6.264, 1.476, 5.22], [4.176, 11.708, 5.22], [2.088, 7.381, 5.22], [4.176, 5.803, 5.22], [2.088, 1.476, 5.22], [4.27, 10.274, 7.255], [4.146, 4.443, 7.28], [0.038, 10.345, 7.291], [6.348, 3.121, 7.23], [1.969, 3.182, 7.254], [8.312, 4.624, 7.412], [2.124, 8.984, 7.295], [6.358, 8.889, 7.354], [4.336, 11.802, 9.165], [0.068, 11.824, 9.28], [2.213, 1.585, 9.378], [3.972, 5.676, 9.456], [6.401, 4.671, 9.478], [6.385, 1.68, 9.492], [6.416, 7.366, 9.604], [2.054, 7.694, 9.665], [8.053, 5.338, 11.139], [4.344, 7.762, 11.156], [4.682, 10.261, 11.234], [8.218, 10.399, 11.338], [2.292, 5.493, 11.4], [0.012, 7.854, 11.416], [4.772, 4.43, 11.608], [2.219, 9.597, 11.623], [2.697, 11.999, 11.783], [2.911, 2.62, 11.778], [6.877, 2.955, 11.802], [5.075, 1.283, 12.348], [0.835, 3.674, 12.705], [6.412, 11.05, 12.894], [6.342, 7.56, 12.967], [2.226, 7.535, 13.062], [0.899, 11.524, 13.368], [4.336, 6.058, 13.463], [4.236, 9.097, 13.638], [0.28, 6.016, 13.646], [7.444, 1.504, 13.877], [4.642, 3.253, 13.912], [8.174, 8.923, 14.102], [2.509, 1.713, 14.243], [6.566, 4.797, 14.841], [4.854, 0.562, 14.932], [2.683, 10.659, 15.142], [6.001, 10.053, 15.162], [0.962, 3.51, 15.21], [3.022, 4.911, 15.249], [2.756, 7.458, 15.482], [5.856, 7.459, 15.481], [7.856, 11.623, 15.751], [0.165, 7.443, 16.053], [6.861, 2.465, 16.135], [4.295, 9.449, 16.895], [1.44, 9.461, 17.007], [1.518, 5.558, 17.074], [4.37, 5.576, 17.064], [7.121, 5.595, 17.169], [7.109, 9.337, 17.164], [1.03, 1.643, 17.206], [4.502, 1.751, 17.24], [5.662, 7.519, 18.5], [5.702, 3.666, 18.487], [5.733, 11.488, 18.213], [2.918, 7.539, 18.427], [2.89, 3.542, 18.347], [2.883, 11.578, 18.158], [0.16, 7.504, 18.585], [0.086, 3.648, 18.476], [0.094, 11.401, 18.482], [4.279, 5.582, 19.873], [4.302, 1.619, 19.864], [4.3, 9.542, 19.723], [1.54, 5.554, 19.86], [1.484, 1.648, 19.866], [1.532, 9.489, 19.816], [7.081, 5.599, 19.925], [7.064, 1.62, 19.714], [7.07, 9.49, 19.884], [2.901, 3.593, 21.198], [2.889, 11.448, 21.043], [2.925, 7.578, 21.216], [0.107, 3.627, 21.275], [0.145, 11.446, 21.241], [0.119, 7.564, 21.308], [5.666, 3.624, 21.219], [5.689, 11.446, 21.144], [5.674, 7.574, 21.277], [1.471, 1.638, 22.677], [1.534, 9.467, 22.652], [1.529, 5.625, 22.581], [7.056, 1.581, 22.431], [7.09, 9.562, 22.652], [7.056, 5.63, 22.649], [4.255, 1.522, 22.631], [4.315, 9.552, 22.601], [4.302, 5.613, 22.665]]}, "structure_relaxed_in_r2scan": {"lattice_angstrom": [[8.351, 0.0, 0.0], [0.0, 11.811, 0.0], [-3.311, 0.951, 39.14]], "species": ["Ga", "Pd", "Pd", "Pd", "Pd", "Pd", "Pd", "Pd", "Pd", "Ga", "Ga", "Sb", "Sb", "Pd", "Pd", "Pd", "Pd", "Ga", "Sb", "Ga", "Pd", "Sb", "Pd", "Pd", "Pd", "Pd", "Pd", "Ga", "As", "Ga", "Pd", "Pd", "Ga", "Pd", "As", "Pd", "Ga", "Pd", "Ga", "As", "As", "Pd", "Ga", "Ga", "Ga", "Sb", "Pd", "Ga", "Pd", "Sb", "Sb", "Sb", "As", "Ga", "As", "Ga", "As", "Ga", "As", "Ga", "Ga", "Sb", "Ga", "Sb", "Ga", "Sb", "Ga", "Sb", "As", "Ga", "As", "Ga", "As", "Ga", "As", "Ga", "Ga", "Sb", "Ga", "Sb", "Ga", "Sb", "Ga", "Sb", "As", "Ga", "As", "Ga", "As", "Ga", "As", "Ga", "Ga", "Sb", "Ga", "Sb", "Ga", "Sb", "Ga", "Sb", "As", "As", "As", "Ga", "Ga", "As", "Ga", "Ga", "Ga", "Ga", "Sb", "Ga", "Pd", "Sb", "Sb", "Sb", "Ga", "Pd", "As", "As", "Pd", "Pd", "Ga", "Pd", "Ga", "Pd", "Pd", "Ga", "As", "Pd", "Ga", "Ga", "Pd", "Pd", "Pd", "Pd", "Ga", "Pd", "Pd", "Ga", "Sb", "Pd", "Sb", "Ga", "Pd", "As", "Pd", "Pd", "Pd", "Ga", "Pd", "Pd", "Pd", "Pd", "Pd", "Pd", "Pd", "Sb", "Sb", "Pd", "Pd", "Pd", "Pd", "Pd", "Pd", "Pd", "Pd", "Pd", "Pd", "Pd", "Pd", "Pd", "Pd", "Pd", "Pd", "Pd", "Pd", "Pd", "Pd", "Pd", "Pd", "Pd", "Pd", "Pd", "Pd", "Pd", "Pd", "Pd", "Pd", "Pd", "Pd", "Pd", "Pd", "Pd", "Pd"], "cartesian_positions_angstrom": [[6.204, 10.461, -15.63], [6.21, 2.662, -15.221], [6.188, 6.634, -15.063], [0.688, 2.568, -15.157], [0.593, 6.683, -14.992], [3.443, 6.499, -14.904], [3.418, 2.832, -14.981], [0.661, 10.609, -14.856], [3.719, 10.478, -14.955], [2.379, 12.499, -14.292], [1.604, 4.542, -14.021], [2.25, 8.614, -13.886], [5.093, 4.588, -13.867], [7.134, 8.888, -13.781], [7.557, 3.924, -13.113], [5.156, 7.792, -12.179], [4.81, 12.706, -13.479], [7.52, 6.502, -12.916], [7.533, 0.946, -13.774], [5.17, 10.214, -12.799], [1.47, 2.042, -12.377], [8.398, 10.293, -11.933], [1.822, 6.513, -12.439], [2.762, 11.01, -12.219], [3.233, 4.079, -12.097], [2.774, 8.392, -10.692], [5.583, 2.984, -11.223], [6.467, 8.158, -10.066], [3.877, 6.098, -10.798], [3.721, 1.309, -11.234], [6.449, 5.681, -10.784], [9.012, 4.546, -10.925], [0.464, 7.027, -10.349], [6.454, 12.098, -11.326], [2.724, 10.678, -9.705], [0.489, 9.423, -9.325], [7.913, 2.282, -10.811], [2.149, 5.684, -8.834], [2.422, 3.284, -9.696], [6.579, 10.676, -9.331], [5.952, 3.945, -8.938], [4.331, 1.879, -8.812], [0.159, 11.28, -7.551], [4.287, 5.41, -7.528], [0.031, 5.667, -7.458], [2.316, 8.107, -7.803], [8.384, 3.305, -8.502], [4.287, 11.485, -7.513], [4.597, 9.243, -8.704], [6.152, 7.345, -7.363], [1.967, 1.572, -7.474], [6.61, 1.609, -7.37], [0.0, 10.334, -5.22], [6.264, 8.96, -5.22], [0.0, 4.429, -5.22], [6.264, 3.055, -5.22], [4.176, 10.334, -5.22], [2.088, 8.96, -5.22], [4.176, 4.429, -5.22], [2.088, 3.055, -5.22], [0.0, 11.708, -3.132], [6.264, 7.381, -3.132], [0.0, 5.803, -3.132], [6.264, 1.476, -3.132], [4.176, 11.708, -3.132], [2.088, 7.381, -3.132], [4.176, 5.803, -3.132], [2.088, 1.476, -3.132], [0.0, 10.334, -1.044], [6.264, 8.96, -1.044], [0.0, 4.429, -1.044], [6.264, 3.055, -1.044], [4.176, 10.334, -1.044], [2.088, 8.96, -1.044], [4.176, 4.429, -1.044], [2.088, 3.055, -1.044], [0.0, 11.708, 1.044], [6.264, 7.381, 1.044], [0.0, 5.803, 1.044], [6.264, 1.476, 1.044], [4.176, 11.708, 1.044], [2.088, 7.381, 1.044], [4.176, 5.803, 1.044], [2.088, 1.476, 1.044], [0.0, 10.334, 3.132], [6.264, 8.96, 3.132], [0.0, 4.429, 3.132], [6.264, 3.055, 3.132], [4.176, 10.334, 3.132], [2.088, 8.96, 3.132], [4.176, 4.429, 3.132], [2.088, 3.055, 3.132], [0.0, 11.708, 5.22], [6.264, 7.381, 5.22], [0.0, 5.803, 5.22], [6.264, 1.476, 5.22], [4.176, 11.708, 5.22], [2.088, 7.381, 5.22], [4.176, 5.803, 5.22], [2.088, 1.476, 5.22], [4.28, 10.27, 7.245], [4.113, 4.435, 7.263], [0.046, 10.344, 7.287], [6.328, 3.133, 7.244], [1.939, 3.179, 7.258], [8.3, 4.639, 7.418], [2.138, 8.98, 7.304], [6.371, 8.89, 7.363], [4.339, 11.805, 9.141], [0.074, 11.789, 9.302], [2.209, 1.561, 9.356], [4.019, 5.655, 9.45], [6.448, 4.686, 9.498], [6.39, 1.649, 9.463], [6.418, 7.389, 9.604], [2.066, 7.637, 9.63], [8.011, 5.335, 11.253], [4.313, 7.757, 11.131], [4.672, 10.316, 11.231], [8.205, 10.366, 11.352], [2.3, 5.469, 11.388], [0.024, 7.813, 11.39], [4.807, 4.442, 11.614], [2.207, 9.587, 11.553], [2.714, 12.005, 11.771], [2.946, 2.638, 11.734], [6.874, 2.94, 11.773], [5.082, 1.291, 12.38], [0.833, 3.627, 12.687], [6.427, 11.086, 12.926], [6.355, 7.584, 12.95], [2.24, 7.55, 13.035], [0.918, 11.515, 13.34], [4.349, 6.071, 13.463], [4.26, 9.074, 13.632], [0.357, 6.026, 13.72], [7.444, 1.508, 13.878], [4.656, 3.27, 13.9], [8.21, 8.919, 14.097], [2.541, 1.723, 14.216], [6.579, 4.815, 14.84], [4.816, 0.585, 14.964], [2.681, 10.64, 15.143], [6.008, 10.071, 15.161], [0.958, 3.47, 15.202], [3.016, 4.881, 15.238], [2.736, 7.45, 15.467], [5.876, 7.461, 15.471], [7.9, 11.62, 15.726], [0.144, 7.454, 16.076], [6.849, 2.461, 16.12], [4.294, 9.429, 16.878], [1.445, 9.449, 17.002], [1.51, 5.552, 17.051], [4.357, 5.601, 17.037], [7.112, 5.602, 17.182], [7.106, 9.351, 17.154], [1.012, 1.656, 17.219], [4.536, 1.726, 17.296], [5.65, 7.523, 18.493], [5.69, 3.684, 18.49], [5.704, 11.456, 18.275], [2.906, 7.537, 18.425], [2.894, 3.534, 18.323], [2.867, 11.586, 18.096], [0.156, 7.506, 18.592], [0.067, 3.652, 18.488], [0.079, 11.402, 18.474], [4.273, 5.58, 19.868], [4.301, 1.621, 19.885], [4.284, 9.536, 19.72], [1.535, 5.541, 19.853], [1.482, 1.639, 19.861], [1.525, 9.496, 19.809], [7.072, 5.601, 19.93], [7.06, 1.612, 19.734], [7.058, 9.492, 19.887], [2.908, 3.583, 21.202], [2.892, 11.444, 21.054], [2.914, 7.577, 21.208], [0.11, 3.616, 21.281], [0.14, 11.448, 21.239], [0.107, 7.569, 21.32], [5.676, 3.609, 21.251], [5.688, 11.444, 21.193], [5.672, 7.575, 21.287], [1.491, 1.628, 22.678], [1.52, 9.468, 22.65], [1.529, 5.622, 22.577], [7.081, 1.575, 22.485], [7.084, 9.56, 22.653], [7.05, 5.62, 22.652], [4.268, 1.534, 22.649], [4.297, 9.535, 22.595], [4.307, 5.616, 22.665]]}}, {"contact_face": "(111)", "contact_strains_percent": [0.7, -1.3], "area_angstrom2": 98.6, "formula": "As23Ga50Pd87Sb23", "electron_barrier_eV": 0.21, "hole_barrier_eV": 0.2, "interface_energy_J_per_m2": -1.56, "rough_electron_barriers_at_the_semiconductors_upper_and_lower_faces_from_the_field_in_its_middle_eV": [0.33, 0.09], "depth_of_the_deepest_atom_whose_bonding_differs_from_the_bulks_angstrom": 6.3, "k_mesh": [4, 2, 1], "largest_force_eV_per_angstrom": 0.093, "relaxation_settled": true, "thickest_mixed_layer_angstrom": 7.2, "contact_atoms": 87, "contact_atoms_over_3.6_angstrom_from_the_semiconductors": 13, "structure_from_the_learned_potential": {"lattice_angstrom": [[-8.351, 0.0, 0.0], [-4.176, -11.811, 0.0], [3.986, 2.274, 35.893]], "species": ["Ga", "Ga", "Pd", "Pd", "Pd", "Pd", "Pd", "Pd", "Pd", "Pd", "Pd", "Pd", "Pd", "Pd", "Pd", "Ga", "Ga", "Ga", "Ga", "Sb", "Pd", "Pd", "As", "Sb", "Sb", "Pd", "Pd", "Pd", "Pd", "Pd", "Pd", "Pd", "Pd", "Pd", "Ga", "Ga", "Pd", "As", "As", "Pd", "Ga", "As", "Ga", "Pd", "Ga", "Sb", "Ga", "Pd", "Ga", "Sb", "Sb", "Sb", "As", "Ga", "As", "Ga", "As", "Ga", "As", "Ga", "Ga", "Sb", "Ga", "Sb", "Ga", "Sb", "Ga", "Sb", "As", "Ga", "As", "Ga", "As", "Ga", "As", "Ga", "Ga", "Sb", "Ga", "Sb", "Ga", "Sb", "Ga", "Sb", "As", "Ga", "As", "Ga", "As", "Ga", "As", "Ga", "Ga", "Sb", "Ga", "Sb", "Ga", "Sb", "Ga", "Sb", "As", "As", "As", "As", "Ga", "Ga", "Ga", "Ga", "Ga", "Ga", "Ga", "Sb", "Pd", "Pd", "Pd", "Pd", "Pd", "Pd", "Ga", "Pd", "Sb", "Pd", "As", "Sb", "Pd", "Pd", "Pd", "Ga", "Pd", "Pd", "Pd", "Pd", "Sb", "Ga", "Pd", "Ga", "As", "Pd", "Pd", "Pd", "Pd", "Pd", "Pd", "Pd", "Pd", "Pd", "Pd", "Pd", "Pd", "Pd", "Ga", "As", "Ga", "Pd", "Pd", "Pd", "Pd", "Pd", "Pd", "Pd", "Pd", "Pd", "Pd", "Pd", "Pd", "Pd", "Pd", "Pd", "Pd", "Pd", "Pd", "Pd", "Pd", "Pd", "Pd", "Pd", "Pd", "Pd", "Pd", "Pd", "Pd", "Pd", "Pd"], "cartesian_positions_angstrom": [[-12.094, -10.92, -14.875], [-1.174, -1.695, -14.74], [-10.825, -8.632, -14.598], [-5.21, -8.655, -14.586], [-3.826, -6.261, -14.456], [-5.256, -3.836, -14.436], [-6.648, -6.256, -14.421], [-8.166, -3.831, -14.409], [-9.392, -6.342, -14.417], [-2.488, -3.934, -14.362], [-3.825, -1.547, -14.279], [-7.942, -8.696, -14.398], [-6.791, -1.45, -14.291], [-6.357, -11.164, -14.356], [-9.416, -11.025, -14.214], [-5.165, -7.098, -12.589], [-9.7, -5.024, -12.407], [-3.926, -3.348, -12.381], [-6.409, -9.523, -12.51], [-6.693, -4.446, -12.423], [-3.829, -10.037, -12.551], [-1.575, -2.063, -12.219], [-7.813, -0.741, -12.231], [-9.576, -9.092, -12.362], [-3.73, -0.19, -12.026], [-2.812, -7.074, -11.864], [-7.771, -7.054, -11.878], [-2.921, -4.662, -10.505], [-5.247, -8.595, -10.473], [-8.309, -4.267, -10.385], [-5.494, -5.676, -10.404], [-3.868, -2.047, -10.107], [-7.81, -9.767, -10.329], [-8.237, -1.427, -9.827], [-12.358, -10.807, -10.228], [-6.163, -2.802, -9.737], [-9.526, -6.744, -9.587], [-3.623, -7.115, -9.273], [-7.164, -7.342, -9.437], [-5.715, -0.014, -9.637], [-10.122, -9.224, -9.408], [-1.73, -2.868, -9.289], [-3.905, -0.773, -7.845], [-3.966, -9.555, -8.141], [-8.357, -0.409, -7.544], [-6.422, -10.36, -7.519], [-8.355, -5.996, -7.288], [-8.449, -8.605, -7.68], [-4.271, -5.919, -7.195], [-6.317, -4.329, -7.435], [-2.093, -4.456, -7.206], [-10.172, -10.745, -7.006], [-8.351, -7.381, -5.22], [-10.439, -8.755, -5.22], [-4.176, -7.381, -5.22], [-6.264, -8.755, -5.22], [-4.176, -1.476, -5.22], [-6.264, -2.85, -5.22], [-8.351, -1.476, -5.22], [-2.088, -2.85, -5.22], [-8.351, -6.008, -3.132], [-10.439, -10.334, -3.132], [-4.176, -6.008, -3.132], [-6.264, -10.334, -3.132], [-4.176, -0.103, -3.132], [-6.264, -4.429, -3.132], [-8.351, -0.103, -3.132], [-2.088, -4.429, -3.132], [-8.351, -7.381, -1.044], [-10.439, -8.755, -1.044], [-4.176, -7.381, -1.044], [-6.264, -8.755, -1.044], [-4.176, -1.476, -1.044], [-6.264, -2.85, -1.044], [-8.351, -1.476, -1.044], [-2.088, -2.85, -1.044], [-8.351, -6.008, 1.044], [-10.439, -10.334, 1.044], [-4.176, -6.008, 1.044], [-6.264, -10.334, 1.044], [-4.176, -0.103, 1.044], [-6.264, -4.429, 1.044], [-8.351, -0.103, 1.044], [-2.088, -4.429, 1.044], [-8.351, -7.381, 3.132], [-10.439, -8.755, 3.132], [-4.176, -7.381, 3.132], [-6.264, -8.755, 3.132], [-4.176, -1.476, 3.132], [-6.264, -2.85, 3.132], [-8.351, -1.476, 3.132], [-2.088, -2.85, 3.132], [-8.351, -6.008, 5.22], [-10.439, -10.334, 5.22], [-4.176, -6.008, 5.22], [-6.264, -10.334, 5.22], [-4.176, -0.103, 5.22], [-6.264, -4.429, 5.22], [-8.351, -0.103, 5.22], [-2.088, -4.429, 5.22], [-8.414, -1.761, 6.895], [-4.154, -7.458, 7.192], [-4.181, -1.476, 7.33], [-8.32, -7.381, 7.332], [-6.214, -2.945, 7.413], [-10.404, -8.771, 7.45], [-2.199, -3.051, 7.473], [-6.184, -8.943, 7.595], [-0.938, -0.091, 8.391], [-4.907, -5.963, 9.032], [-8.352, -5.392, 8.965], [-11.264, -10.641, 9.494], [-5.678, -1.203, 9.495], [-2.753, -1.252, 9.638], [-6.313, -4.068, 9.574], [-6.93, -7.427, 9.616], [-5.998, -10.146, 9.787], [-1.974, -4.006, 9.741], [-8.328, -11.035, 9.988], [-9.425, -8.799, 9.94], [-8.282, -2.311, 10.138], [-3.999, -8.062, 10.086], [-4.237, -3.092, 10.768], [-10.44, -6.374, 10.919], [-5.529, -5.867, 11.62], [-3.936, -10.274, 11.936], [-4.335, -0.904, 12.022], [-5.833, -8.324, 11.905], [-6.432, -2.786, 12.085], [-7.59, -10.047, 12.198], [-8.268, -7.298, 12.096], [-9.333, -3.051, 12.383], [-1.715, -0.353, 12.439], [-7.668, -4.952, 12.495], [-3.248, -4.554, 12.478], [-9.94, -9.239, 12.478], [-6.671, -0.371, 12.759], [-3.495, -7.54, 12.889], [-5.322, -4.167, 14.314], [-6.858, -6.466, 14.389], [-9.831, -6.213, 14.284], [-9.51, -11.136, 14.436], [-5.436, -8.802, 14.393], [-3.952, -1.826, 14.56], [-12.342, -11.116, 14.581], [-8.391, -8.69, 14.536], [-6.816, -11.128, 14.655], [-1.192, -1.661, 14.726], [-6.762, -1.764, 14.672], [-8.183, -4.038, 14.692], [-2.462, -3.863, 14.796], [-4.402, -6.35, 14.865], [-11.027, -8.962, 14.919], [-2.677, -7.179, 16.696], [-5.468, -7.215, 16.818], [-4.101, -9.55, 16.916], [-8.254, -7.153, 16.75], [-6.858, -9.541, 16.85], [-1.263, -0.067, 16.96], [-9.602, -9.583, 16.868], [-4.047, -0.123, 16.862], [-2.632, -2.438, 16.952], [-6.827, -0.093, 16.869], [-5.407, -2.488, 16.859], [-4.017, -4.793, 16.75], [-8.184, -2.45, 16.971], [-6.79, -4.826, 16.825], [-9.612, -4.821, 16.841], [-4.032, -7.954, 19.198], [-6.787, -7.946, 19.069], [-5.457, -10.304, 19.294], [-9.637, -7.943, 19.054], [-8.25, -10.334, 19.192], [-2.671, -0.842, 19.224], [-11.038, -10.313, 19.172], [-5.461, -0.901, 19.118], [-4.039, -3.231, 19.168], [-8.226, -0.851, 19.217], [-6.8, -3.253, 19.178], [-5.386, -5.588, 19.103], [-1.258, -3.231, 19.193], [-8.206, -5.583, 19.052], [-2.664, -5.583, 19.094]]}, "structure_relaxed_in_r2scan": {"lattice_angstrom": [[-8.351, 0.0, 0.0], [-4.176, -11.811, 0.0], [3.983, 2.314, 35.919]], "species": ["Ga", "Ga", "Pd", "Pd", "Pd", "Pd", "Pd", "Pd", "Pd", "Pd", "Pd", "Pd", "Pd", "Pd", "Pd", "Ga", "Ga", "Ga", "Ga", "Sb", "Pd", "Pd", "As", "Sb", "Sb", "Pd", "Pd", "Pd", "Pd", "Pd", "Pd", "Pd", "Pd", "Pd", "Ga", "Ga", "Pd", "As", "As", "Pd", "Ga", "As", "Ga", "Pd", "Ga", "Sb", "Ga", "Pd", "Ga", "Sb", "Sb", "Sb", "As", "Ga", "As", "Ga", "As", "Ga", "As", "Ga", "Ga", "Sb", "Ga", "Sb", "Ga", "Sb", "Ga", "Sb", "As", "Ga", "As", "Ga", "As", "Ga", "As", "Ga", "Ga", "Sb", "Ga", "Sb", "Ga", "Sb", "Ga", "Sb", "As", "Ga", "As", "Ga", "As", "Ga", "As", "Ga", "Ga", "Sb", "Ga", "Sb", "Ga", "Sb", "Ga", "Sb", "As", "As", "As", "As", "Ga", "Ga", "Ga", "Ga", "Ga", "Ga", "Ga", "Sb", "Pd", "Pd", "Pd", "Pd", "Pd", "Pd", "Ga", "Pd", "Sb", "Pd", "As", "Sb", "Pd", "Pd", "Pd", "Ga", "Pd", "Pd", "Pd", "Pd", "Sb", "Ga", "Pd", "Ga", "As", "Pd", "Pd", "Pd", "Pd", "Pd", "Pd", "Pd", "Pd", "Pd", "Pd", "Pd", "Pd", "Pd", "Ga", "As", "Ga", "Pd", "Pd", "Pd", "Pd", "Pd", "Pd", "Pd", "Pd", "Pd", "Pd", "Pd", "Pd", "Pd", "Pd", "Pd", "Pd", "Pd", "Pd", "Pd", "Pd", "Pd", "Pd", "Pd", "Pd", "Pd", "Pd", "Pd", "Pd", "Pd", "Pd"], "cartesian_positions_angstrom": [[-12.135, -10.909, -14.927], [-1.213, -1.728, -14.73], [-10.839, -8.64, -14.642], [-5.226, -8.678, -14.621], [-3.847, -6.287, -14.466], [-5.261, -3.835, -14.465], [-6.652, -6.255, -14.449], [-8.163, -3.828, -14.426], [-9.401, -6.355, -14.422], [-2.499, -3.956, -14.332], [-3.839, -1.554, -14.287], [-7.948, -8.713, -14.433], [-6.814, -1.437, -14.29], [-6.386, -11.184, -14.4], [-9.449, -11.022, -14.197], [-5.197, -7.167, -12.622], [-9.659, -5.05, -12.415], [-3.981, -3.306, -12.384], [-6.408, -9.58, -12.524], [-6.669, -4.439, -12.445], [-3.839, -9.995, -12.588], [-1.663, -2.108, -12.104], [-7.995, -0.694, -12.318], [-9.585, -9.025, -12.404], [-3.788, -0.174, -12.041], [-2.871, -7.057, -11.856], [-7.78, -7.029, -11.912], [-2.912, -4.624, -10.584], [-5.256, -8.692, -10.463], [-8.236, -4.339, -10.373], [-5.443, -5.747, -10.482], [-3.856, -2.027, -10.026], [-7.848, -9.769, -10.382], [-8.252, -1.463, -9.829], [-12.23, -10.85, -10.274], [-6.158, -2.795, -9.71], [-9.549, -6.77, -9.616], [-3.638, -7.144, -9.274], [-7.159, -7.326, -9.446], [-5.687, -0.01, -9.594], [-10.119, -9.236, -9.434], [-1.703, -2.941, -9.278], [-3.904, -0.719, -7.802], [-3.945, -9.582, -8.159], [-8.31, -0.381, -7.55], [-6.395, -10.343, -7.502], [-8.334, -6.032, -7.323], [-8.44, -8.64, -7.714], [-4.257, -5.919, -7.212], [-6.305, -4.338, -7.425], [-2.067, -4.479, -7.184], [-10.18, -10.779, -6.968], [-8.351, -7.381, -5.22], [-10.439, -8.755, -5.22], [-4.176, -7.381, -5.22], [-6.264, -8.755, -5.22], [-4.176, -1.476, -5.22], [-6.264, -2.85, -5.22], [-8.351, -1.476, -5.22], [-2.088, -2.85, -5.22], [-8.351, -6.008, -3.132], [-10.439, -10.334, -3.132], [-4.176, -6.008, -3.132], [-6.264, -10.334, -3.132], [-4.176, -0.103, -3.132], [-6.264, -4.429, -3.132], [-8.351, -0.103, -3.132], [-2.088, -4.429, -3.132], [-8.351, -7.381, -1.044], [-10.439, -8.755, -1.044], [-4.176, -7.381, -1.044], [-6.264, -8.755, -1.044], [-4.176, -1.476, -1.044], [-6.264, -2.85, -1.044], [-8.351, -1.476, -1.044], [-2.088, -2.85, -1.044], [-8.351, -6.008, 1.044], [-10.439, -10.334, 1.044], [-4.176, -6.008, 1.044], [-6.264, -10.334, 1.044], [-4.176, -0.103, 1.044], [-6.264, -4.429, 1.044], [-8.351, -0.103, 1.044], [-2.088, -4.429, 1.044], [-8.351, -7.381, 3.132], [-10.439, -8.755, 3.132], [-4.176, -7.381, 3.132], [-6.264, -8.755, 3.132], [-4.176, -1.476, 3.132], [-6.264, -2.85, 3.132], [-8.351, -1.476, 3.132], [-2.088, -2.85, 3.132], [-8.351, -6.008, 5.22], [-10.439, -10.334, 5.22], [-4.176, -6.008, 5.22], [-6.264, -10.334, 5.22], [-4.176, -0.103, 5.22], [-6.264, -4.429, 5.22], [-8.351, -0.103, 5.22], [-2.088, -4.429, 5.22], [-8.439, -1.761, 6.882], [-4.158, -7.449, 7.222], [-4.2, -1.465, 7.329], [-8.33, -7.374, 7.329], [-6.24, -2.95, 7.416], [-10.414, -8.774, 7.462], [-2.232, -3.043, 7.459], [-6.19, -8.92, 7.561], [-0.918, -0.096, 8.44], [-4.698, -5.87, 9.11], [-8.432, -5.398, 8.951], [-11.233, -10.669, 9.515], [-5.694, -1.257, 9.514], [-2.738, -1.274, 9.645], [-6.339, -4.146, 9.574], [-6.859, -7.322, 9.569], [-6.045, -10.102, 9.768], [-2.072, -4.047, 9.718], [-8.33, -11.09, 10.057], [-9.388, -8.834, 9.949], [-8.286, -2.389, 10.104], [-3.938, -8.065, 10.07], [-4.248, -3.127, 10.814], [-10.377, -6.386, 10.958], [-5.54, -5.871, 11.681], [-3.943, -10.259, 11.943], [-4.305, -0.937, 12.054], [-5.806, -8.348, 11.828], [-6.433, -2.812, 12.08], [-7.553, -10.077, 12.242], [-8.19, -7.328, 12.1], [-9.337, -3.036, 12.364], [-1.696, -0.382, 12.449], [-7.696, -4.955, 12.514], [-3.228, -4.596, 12.498], [-9.9, -9.261, 12.498], [-6.666, -0.395, 12.731], [-3.489, -7.56, 12.88], [-5.313, -4.183, 14.305], [-6.888, -6.435, 14.432], [-9.818, -6.204, 14.252], [-9.518, -11.146, 14.428], [-5.465, -8.787, 14.36], [-3.938, -1.831, 14.592], [-12.338, -11.101, 14.59], [-8.388, -8.697, 14.544], [-6.806, -11.143, 14.678], [-1.174, -1.653, 14.746], [-6.742, -1.76, 14.675], [-8.178, -4.006, 14.688], [-2.453, -3.853, 14.817], [-4.388, -6.37, 14.867], [-11.036, -8.971, 14.932], [-2.69, -7.181, 16.683], [-5.49, -7.211, 16.819], [-4.116, -9.555, 16.927], [-8.268, -7.163, 16.754], [-6.876, -9.553, 16.859], [-1.27, -0.075, 16.983], [-9.618, -9.591, 16.868], [-4.064, -0.127, 16.88], [-2.631, -2.443, 16.975], [-6.84, -0.102, 16.892], [-5.421, -2.482, 16.884], [-4.027, -4.787, 16.748], [-8.188, -2.461, 16.997], [-6.79, -4.826, 16.83], [-9.616, -4.831, 16.84], [-4.031, -7.941, 19.203], [-6.785, -7.941, 19.062], [-5.459, -10.286, 19.317], [-9.648, -7.922, 19.027], [-8.257, -10.322, 19.2], [-2.678, -0.829, 19.228], [-11.037, -10.302, 19.175], [-5.466, -0.888, 19.148], [-4.049, -3.221, 19.178], [-8.229, -0.835, 19.24], [-6.804, -3.239, 19.208], [-5.388, -5.573, 19.099], [-1.257, -3.217, 19.206], [-8.206, -5.569, 19.05], [-2.669, -5.564, 19.089]]}}], "notes_on_the_results": {"notes": ["in cell 2 none of the contact's atoms is clear of the semiconductor's, so the Fermi level is the reacted layer's, which needn't be a metal", "at electron barriers under 0.19 eV the Fermi level is inside r²SCAN's own conduction band, whose electrons may hold the barrier up", "at hole barriers under −0.03 eV the Fermi level is inside r²SCAN's own valence band, whose holes may hold the barrier up", "in all of its cells the two crystals have mixed, so the interface isn't abrupt: the barrier there is that of the mixed layer found, and not of the contact's own crystal and face, and the interface energy includes the heat of that reaction, as far as this thin cell and short search let it go", "the search could add or remove atoms at the chemical potentials given, as if from a reservoir, and the interface energy includes what that gained; had the two crystals been their only source, with pure elements left over or the alloy's proportions shifted, the same cells would give −2.03 J/m², or less if those elements reacted in turn"]}, "run_times": ["structure search with the learned potential PET-MAD, 8 runs (86 to 196 atoms): 273 to 1,249 s each on 16 vCPUs (AMD EPYC, Intel Xeon).", "r²SCAN relaxation in our DFT code, 2 runs (86 to 135 atoms): 126 to 470 s each on 16 vCPUs (AMD EPYC, Intel Xeon).", "r²SCAN single point in our DFT code (86 atoms): 459 s on 16 vCPUs (AMD EPYC).", "r²SCAN single point in our DFT code (135 atoms): 682 s on 16 vCPUs (Intel Xeon).", "r²SCAN relaxation in our DFT code, 2 runs (183 to 195 atoms): 209 to 220 s each on 60 vCPUs (AMD EPYC, Intel Xeon).", "r²SCAN single point in our DFT code, 2 runs (183 to 195 atoms): 196 to 290 s each on 60 vCPUs (Intel Xeon)."]}